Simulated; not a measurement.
{"formula": "HgSe", "space_group": "F-43m", "property": "sound speeds, the Debye temperature, and rough estimates of the thermal conductivity", "method": {"name": "Christoffel's equation for sound, starting from the crystal as relaxed in BLYP", "program": "dft", "run_in": "BLYP", "by_quantity": ["Debye temperature, longitudinal speed of sound, transverse speed of sound: BLYP, from the elastic constants"], "in_general": "The elastic constants, from strained cells in the ground state's own method, give the speeds and the Debye temperature. Cahill's model gives the conductivity of a glass, and Slack's formula a rough one for the crystal, with no scattering calculated and the anharmonicity guessed from Poisson's ratio. In our test on 51 measured crystals, with r²SCAN's elastic constants, Slack's was typically off by a factor of 2.6, either way. The ground state's own program gives the stresses. Our own scripts fit the elastic constants to them, and apply the published formulas."}, "structure": {"cell": {"a": 6.417}, "sites": [["Hg", "4a", 0, 0, 0], ["Se", "4c", 0.25, 0.25, 0.25]], "relaxed_in": "BLYP", "starting_structure": "a measured one from the Crystallography Open Database"}, "values": {"longitudinal_sound_speed_of_a_polycrystal_in_km/s": 2.71, "shear_sound_speed_of_a_polycrystal_in_km/s": 1.37, "Debye_mean_of_the_sound_speeds_in_km/s": 1.51, "highest_sound_speed_in_any_direction_in_km/s": 2.93, "lowest_sound_speed_in_any_direction_in_km/s": 1.01, "acoustic_impedance_of_a_polycrystal_in_MRayl": 19.0, "Debye_temperature_from_the_elastic_constants_in_K": 140, "least_lattice_thermal_conductivity_at_300_K_by_Cahill's_model_in_W/(m_K)": 0.29, "lattice_thermal_conductivity_at_300_K_by_Slack's_formula_in_W/(m_K)": null}, "notes_on_the_results": {"notes": ["Sound, from the elastic constants by the DFT code's BLYP: in a polycrystal 2.71 km/s lengthwise and 1.37 in shear, from a bulk modulus of 34.0 GPa, a shear modulus of 13.1 GPa and a density of 7.03 g/cm³. Its acoustic impedance is 19.0 MRayl.", "The three waves' speeds in km/s are 2.49, 1.67 and 1.67 along a. Over all directions they range from 1.01 to 2.93.", "Debye temperature: 140 K, from a mean speed of 1.51 km/s, which is over the single crystal's directions and weights the slowest waves most.", "Cahill's model gives 0.29 W/(m K) at 300 K for the conductivity that its lattice would have as a glass, which is roughly the least that it could have.", "In BLYP it is a metal, whose electrons carry and scatter heat, so Slack's estimate is left out."]}, "run_times": {"this_calculation": ["BLYP relaxation in a fixed cell for the elastic constants, 2 runs (2 atoms, 18×18×18 k-mesh, 3 steps): 20 to 34 s each on 16 vCPUs (Intel Xeon)."]}}